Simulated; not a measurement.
{"formula": "Na4Y3UTe8", "space_group": "R-3m", "property": "magnetic ground state among collinear orders", "method": {"name": "r²SCAN+rVV10", "program": "dft", "known_error": "On compounds of Ce, Yb and the actinides in our tests, it told rightly whether a magnet has a net moment or is an antiferromagnet in 29 of 41, and gave moments to 30 of 43 that have no magnetic order. Its competing phases and elements may have used any of our builds. Put on one zero, their energies agreed within 0.13 meV per atom in nine of ten, but about one magnetic run in fifty ended in another state."}, "notes": ["The moments are spins alone, and a site's is that within a sphere whose radius is about 0.4 of its atom's shortest bond.", "The values with spin–orbit coupling rest on a further run, with no atom moved and the spins started along c. All the others leave it out. A small change in an actinide's spin doesn't show that the coupling matters little.", "A partly filled 5f shell has several states in r²SCAN, and a calculation can end in one that is up to 0.1 eV per atom above the lowest, with another gap and another ranking of the magnetic orders.", "The moments on uranium are the spins alone, without the orbital moment, which opposes the spin and is usually as large or larger. The real moments on uranium, and their order, may be quite different, or they may vanish.", "The fillings of the 5f orbitals in these states weren't compared, so some of the difference between them may not be a coupling of the spins.", "The ground state's band edges weren't searched for again with spin–orbit coupling, so its gap with that may be too wide. The ground state's two gaps alone don't show whether spin–orbit coupling has inverted the bands.", "With spin–orbit coupling a gap in r²SCAN+rVV10 is usually too narrow, unless the bands are inverted, so it needn't be nearer the real one than the gap without."], "caution": "Some of these results are doubtful; see the notes after them.", "structure": {"cell": {"a": 8.854, "c": 22.301}, "sites": [["Na", "3a", 0, 0, 0], ["Na", "9e", 0.5, 0, 0], ["Y", "9d", 0.5, 0, 0.5], ["U", "3b", 0, 0, 0.5], ["Te", "6c", 0, 0, 0.245], ["Te", "18h", 0.1636, 0.8364, 0.0872]], "relaxed_in": "r²SCAN+rVV10", "starting_structure": "a calculated one from the Alexandria database"}, "values": {"magnetic_order": "antiferromagnetic", "kind_of_order_is_decided_in_this_method": false, "net_moment_μB_per_formula_unit": 0.0, "site_moments_μB": {"U": [2.79, -2.79]}, "with_spin_orbit": {"sizes_of_spin_moments_μB": {"U": 2.65}}, "without_it_on_the_same_k_points": {"sizes_of_spin_moments_μB": {"U": 2.79}}, "list_of_orders": [{"order": "the ground state's order (spins opposed in 2/3 of the U–U pairs at 8.85 Å and 2/3 at 9.02 Å)", "energy_meV_per_magnetic_atom": -29}, {"order": "spins opposed in 2/3 of the U–U pairs at 8.85 Å and 1/3 at 9.02 Å", "energy_meV_per_magnetic_atom": -29}, {"order": "parallel spins", "energy_meV_per_magnetic_atom": 0}, {"order": "spins opposed in none of the U–U pairs at 8.85 Å and all at 9.02 Å", "energy_meV_per_magnetic_atom": 0.0}]}, "ground_state": {"method": "r²SCAN+rVV10", "program": "dft", "energy_above_hull_meV_per_atom": 3}, "notes_on_the_results": {"notes": ["Its opposed spins lie so far apart that its lead over parallel ones probably comes from another filling of the orbitals, and not from their coupling, so the kind of order isn't decided.", "By their coarse meshes of k-points, the list's energies can be several meV off.", "Spins are opposed in 2/3 of the U–U pairs at 8.85 Å and in 2/3 at 9.02 Å. The spins form alternating (012) layers, 6.3 Å apart. With its spins parallel, the net moment is 3.00 μB per formula unit, which counts the spin outside the spheres too.", "This is the lowest state found from five collinear starts. The list's distances and energies, per U, are from rougher runs with fewer k-points, on the structure relaxed from parallel spins. With the full k-points, and relaxed only where that promised a gain, this state lies 28 meV per U below parallel spins. Relaxing this order promised next to no gain, so its structure is the one to which the parallel start relaxed. The list leaves out the state without moments, which lies at +2039.", "In r²SCAN+rVV10, a gap as narrow as this crystal's is often half the real one, or less."]}}